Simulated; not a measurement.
{"formula": "In3AlP4", "space_group": "P-43m", "property": "point defect", "of": {"defect": "Sn on In's site"}, "method": {"name": "DD-RSH-CAM supercell at one k-point, with the atoms held where r²SCAN left them after a search in PBEsol, and corrected for its size", "program": "VASP 6.6.1, with our DFT code for the band gap and the permittivities, and pydefect 0.10.1 for the correction", "known_error": "Seventeen donors' levels were 0.19 eV from measured ones on average, but the six deeper than 0.1 eV were 0.4 off and the worst 1.7."}, "notes": ["Charges from +1 to −1 were calculated, in a supercell of 48 atoms whose images lie 10.0 Å apart. There, at one mean-value k-point, away from Γ, VASP relaxed eight defect structures with PBEsol, and then, with r²SCAN, the best at each charge that the defect held. A relaxation stops, often at its first step in the second functional, once it is predicted to gain under 4 meV more in the first or 8 meV in the second, and that gain is counted. One that runs out of steps may have up to 50 meV left. The size correction (after Kumagai and Oba) uses a static permittivity of 11.7.", "Only the nearest neighbours are listed, so longer bonds may be left out.", "A shallow level's depth isn't the hybrid's own, since the model takes its mass and permittivity from the study in r²SCAN.", "The remaining notes are on the crystal's structure and ground state.", "The gap in r²SCAN is typically 20 to 30% too narrow, by our tests."], "values": {"host_band_gap_eV": 2.08, "stable_charges": [1, 0], "transition_levels": [{"charges": "+1/0", "above_valence_band_eV": 2.06, "below_conduction_band_eV": 0.02, "kind": "shallow donor"}]}, "structure": {"cell": {"a": 5.793}, "sites": [["In", "3c", 0, 0.5, 0.5], ["Al", "1a", 0, 0, 0], ["P", "4e", 0.2386, 0.2386, 0.2386]], "relaxed_in": "r²SCAN", "starting_structure": "a calculated one from the Alexandria database"}, "ground_state": {"method": "r²SCAN", "program": "our DFT code", "energy_above_hull_meV_per_atom": 9, "magnetic_order": "none"}, "notes_on_the_results": {"notes": ["VASP then ran DD-RSH-CAM on three of the defect's structures and on the perfect cell, with the atoms held. Those are the states that were stable in r²SCAN or might become so, and the hybrid hasn't tested any other charge. The valence-band top is the perfect cell's highest level, moved by r²SCAN's step from its k-point to the true top, and the gap of 2.1 eV is DD-RSH-CAM's by our DFT code. DD-RSH-CAM's share of exact exchange falls from 100% at short range to 11% at long range, which is the inverse of the crystal's electronic permittivity, and is half way between at 0.4 Å.", "As the Fermi level rises through the gap, the defect's charge goes from +1 to 0. (+1/0) is shallow: no deeper state of its electron was found, and a hydrogen-like model with a calculated band mass of 0.16 free-electron masses binds it by roughly 0.016 eV. No negative state was found to be stable in the gap (though the crossing (+1/−1) lies only 0.22 eV inside the conduction band).", "Counting from the valence-band top, the study from r²SCAN's energies, in HSE06's gap of 2.0 eV, has (+1/0) shallow, about 0.016 eV from the conduction-band bottom by a hydrogen-like model.", "At a charge of +1, it has 4 P at 2.52 Å, where In had 4 P at 2.55 Å."]}, "run_times": {"this_property": ["Our DFT code, r²SCAN DFPT permittivity and Born charges with their ground state (8 atoms, 5×5×5 k-mesh, further k-points of its own for the field's response): 28 s on 4 vCPUs (AMD EPYC).", "Our DFT code, RPA@r²SCAN dielectric matrix at one q-point with its ground state (8 atoms, 4 k-points, 811 empty bands, 150 eV screening cutoff): 12 s on 16 vCPUs (AMD EPYC).", "Our DFT code, DD-RSH-CAM single point (8 atoms, 54 k-points): 16 s on 16 vCPUs (AMD EPYC).", "Our DFT code, DD-RSH-CAM's screened stand-in single point with band energies (8 atoms, 54 k-points, bands at 1 k-point): 23 s on 16 vCPUs (AMD EPYC).", "Our DFT code, r²SCAN single point (8 atoms, 54 k-points): 5 s on 4 vCPUs (AMD EPYC).", "Our DFT code, HSE06 single point with band energies (8 atoms, 54 k-points, bands at 1 k-point): 16 s on 16 vCPUs (AMD EPYC).", "Our DFT code, r²SCAN single point with band energies (8 atoms, 5×5×5 k-mesh, bands at 4 k-points): 6 s on 4 vCPUs (AMD EPYC).", "Our DFT code, r²SCAN DFPT Γ-point phonons, permittivity and Born charges with their ground state (8 atoms, 5×5×5 k-mesh, further k-points of its own for the field's response): 20 s on 16 vCPUs (AMD EPYC).", "pydefect, finite-size charge corrections, 9 runs: 2 s each on 4 vCPUs, summing to 18 s.", "Its runs, timed or not, include those on the perfect crystal, and the semilocal search for the defect's structures."]}}